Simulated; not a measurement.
{"formula": "Zr3AuS", "space_group": "Cmcm", "property": "orbital make-up of the electronic states", "method": {"name": "r²SCAN, with Löwdin's projections of the states", "program": "our DFT code", "known_error": "In our tests on 61 crystals, our DFT code and VASP agreed within 0.05 eV on a centre and 1 point on a share nine times in ten, but another choice of orbitals often changes a share by 10 to 60% of itself, and typically moves a centre by 0.1 eV, or by 0.3 for an early metal's d and 0.7 for a metal's p."}, "notes": ["Our DFT code projects the states on free atoms' orbitals, made orthogonal by Löwdin's method, and our own script averages over energy, so counts and shares are approximate.", "A shell's centre is the mean energy of the middle 80% of its filled states, over all its element's atoms, and its marks are the means around their 10% and 90% points. Its count includes its share of the bonds, so a formally empty shell has one too.", "Energies are from the Fermi level, and states are counted down to −12 eV, or −17 for Zr 4d and S 3p. A shell may have gaps between its marks, so its centre is a mean and needn't be a level. Weight in a distant band can pull a mark far out, and the centre too.", "Densities of states are of both spins, and are converged to about 5%, except beside narrow peaks and in dips. Those at the Fermi level are averaged over about 0.1 eV, so beside a steep edge they take in its tail.", "The rest of the states lies in shells that aren't named, such as most elements' outer s, or in no orbital, as between the atoms. Most metals' empty p shells aren't projected on, so their neighbours' counts and shares take in part of that weight.", "These states are calculated without spin–orbit coupling, which would split Au 5d."], "values": {"filled_shells": {"Zr 4d": {"electrons_per_atom": 3.1, "centre_eV": -2.31, "lower_mark_eV": -6.5, "upper_mark_eV": -0.3}, "Au 5d": {"electrons_per_atom": 9.5, "centre_eV": -5.3, "lower_mark_eV": -5.8, "upper_mark_eV": -4.6}, "S 3p": {"electrons_per_atom": 4.3, "centre_eV": -6.09, "lower_mark_eV": -7.0, "upper_mark_eV": -4.5}}, "states_at_the_fermi_level_per_eV_per_atom": 0.86, "mean_states_per_eV_per_atom_in_ranges_from_the_fermi_level": {"−1.5 to 0 eV": 0.77, "−0.3 to 0 eV": 0.87, "0 to 0.3 eV": 0.81, "0 to 1.5 eV": 0.69}, "shares_at_the_fermi_level_percent": {"Zr 4d": 82, "Au 5d": 5, "S 3p": 1, "the rest": 13}, "states_at_the_fermi_level_per_eV_per_atom_of_its_element": {"Zr 4d": 1.17, "Au 5d": 0.2, "S 3p": 0.039}}, "structure": {"cell": {"a": 3.694, "b": 11.449, "c": 9.533}, "sites": [["Zr", "4c", 0, 0.0609, 0.25], ["Zr", "8f", 0, 0.3589, 0.0601], ["Au", "4c", 0, 0.7494, 0.25], ["S", "4a", 0, 0, 0]], "relaxed_in": "r²SCAN", "starting_structure": "a calculated one from the Open Quantum Materials Database"}, "ground_state": {"method": "r²SCAN", "program": "our DFT code", "energy_above_hull_meV_per_atom": 0, "magnetic_order": "none"}, "notes_on_the_results": {"notes": ["Within 1.5 eV of the Fermi level the density of states, per eV and atom and averaged over about 0.1 eV, is highest (1.27) at −1.35 eV. It stays above half of that from −2.08 to −0.93 eV, which reaches beyond those 1.5 eV. Within 1.5 eV of the Fermi level it is lowest (0.45) at −0.65 eV."]}, "run_times": {"this_property": ["Our DFT code, r²SCAN single point with density of states (10 atoms, 400 k-points, 2,527-point k-mesh for the density of states): 35 s on 16 vCPUs (AMD EPYC)."]}}